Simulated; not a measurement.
{"formula": "BaSrInWO6", "space_group": "C2/c", "property": "altermagnetism and spin splitting", "method": {"name": "r²SCAN+U (U = 3 eV on W)", "program": "dft", "known_error": "Its classing of a given order agreed with a second analysis for all 137 antiferromagnets in our tests, and r²SCAN overstated the largest splitting by 40% in the one metal that we set against photoemission (Yang et al., arXiv:2405.12575)."}, "notes": ["These values belong to the calculated collinear order, which may well not be the real one, and another order would have others.", "In the calculated order, spins are opposed in half of the W–W pairs at 5.79 Å and in all at 5.83 Å. The real crystal's pattern can be another.", "The remaining notes are on the crystal's structure and ground state.", "The gap in r²SCAN+U may be too narrow, but a U on Mo or W can also open a gap in a crystal that is really a metal.", "The magnetic orders were compared without spin–orbit coupling, which is strong on W, and can change which is lowest.", "r²SCAN+U can choose the wrong magnetic order, or give one to a crystal that really has none.", "A U can give moments to a compound with one d electron that really has none, as it does the metal SrVO₃, and VO₂, whose ions really pair."], "structure": {"cell": {"a": 8.242, "b": 8.125, "c": 8.25, "beta": 90.02}, "sites": [["Ba", "4e", 0, 0.5062, 0.25], ["Sr", "4e", 0, 0.0084, 0.25], ["In", "4c", 0.25, 0.25, 0], ["W", "4d", 0.25, 0.25, 0.5], ["O", "8f", 0.008, 0.2249, 0.5339], ["O", "8f", 0.2151, 0.2422, 0.2578], ["O", "8f", 0.2324, 0.4841, 0.4989]], "relaxed_in": "r²SCAN+U (U = 3 eV on W)", "starting_structure": "a calculated one from the Alexandria database"}, "values": {"is_altermagnet": true, "largest_spin_moment_within_a_sphere_μB": 0.42, "wave_type": "d", "mean_splitting_in_the_top_1_eV_of_filled_states_eV": 0.006, "mean_splitting_in_the_bottom_1_eV_of_empty_states_eV": 0.013, "largest_splitting_in_those_filled_states_eV": 0.024, "is_clearly_below_other_sorts_of_order": false, "best_other_order_less_best_altermagnet_meV_per_magnetic_atom": null}, "ground_state": {"method": "r²SCAN+U", "program": "dft", "energy_above_hull_meV_per_atom": 41, "magnetic_order": "antiferromagnetic"}, "notes_on_the_results": {"notes": ["It is an altermagnet, of d-wave type. No translation or inversion takes one spin's atoms to the other's, but a twofold rotation does. So the two spins' bands are split, with a sign that changes across two surfaces through Γ. Of the orders that were searched, the best that isn't an altermagnet came out no higher than it. That compares the best order of each sort on the structure and k-points of the search's rougher runs, and so leaves out what each gains by relaxing. The two oppose about the same shares of the near pairs of spins, so a list of orders by those shares may show them as one. An order that alternates from cell to cell is no altermagnet. For each of the 5 distinct ways to double the cell, the one that is most like this order was also run, with no atom moved from this order's own relaxed structure. The lowest of those, which alternates across the (100) planes, lies within 0.5 meV per W of it, which is too close to rank.", "The splittings leave out spin–orbit coupling, and are between each band and the same band of the other spin at its k-point. A mean splitting is over a mesh of 251 k-points that is skewed to keep off the planes where symmetry allows no splitting. The largest splitting found in the top 1 eV of the filled states is 0.024 eV, between −0.08 and −0.06 eV from the valence top, at the zone-boundary point k = (0.5, 0.5, 0). Bands are paired in order of energy, which understates a splitting where they cross. Here k is in the reciprocal axes of the conventional cell. Spin–orbit coupling can quench or turn the moments of W, so the real order is unsure.", "The remaining notes are on the crystal's structure and ground state.", "The crystal's relaxation began in space group P-1 with 20 atoms in the primitive cell, and ended within 0.03 Å of the higher symmetry of space group C2/c."]}, "run_times": {"this_property": ["r²SCAN+U single point with band energies (20 atoms, 150 k-points, bands at 125 k-points, spin-polarised): 43 s on 16 vCPUs (AMD EPYC).", "r²SCAN+U single point, 6 runs (spin-polarised): from 19 s (20 atoms, 64 k-points) to 41 s (40 atoms, 32 k-points) on 16 vCPUs (AMD EPYC), summing to 3.0 min.", "Together these used 60 vCPU-minutes."]}}